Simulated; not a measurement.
{"formula": "LaNiCu2", "space_group": "R3m", "property": "optical response and colour of a metal", "method": {"name": "r²SCAN", "program": "dft", "known_error": "In our tests on 21 metals, its reflectance near 633 nm missed the measured one by 4 percentage points in the median, but by 19 to 28 in copper, TiN and AuAl₂, and in an earlier test by 38 in VN."}, "notes": ["The spectrum is that of independent particles, without local fields or spin–orbit coupling. The free electrons' damping isn't calculated, but taken as 0.1 eV. The transitions between bands are smeared by 0.1 eV, and their lifetimes, which would smooth peaks and dips, are left out.", "A reflectance is a flat surface's at normal incidence, and the colour is that of its mirror reflection in daylight. They and ε are means over polarisations. The film is free-standing and has that mean ε, and the sunlight is AM1.5G. The sphere is far smaller than the wavelength, and a value for a range is a mean over photon energy.", "r²SCAN puts the filled d bands of Cu too high, so any transitions from them begin too low, in a true metal by some tenths of an eV. r²SCAN misplaces the f levels of La, so the transitions from or to them are unreliable.", "The lowest plasmon is taken as the first energy at which ε₁ rises through zero with an ε₂ under 2, or under 5 if that zero is sharp. The strongest peak of energy loss can lie far higher. Over 8 eV ε₁ often grazes zero, so the plasmon can be many eV wide, and another zero could have counted. Its energy hasn't been tested against measurement."], "values": {"unscreened_plasma_energy_of_free_electrons_eV": 3.77, "least_unscreened_plasma_energy_over_polarisations_eV": 2.58, "polarisation_of_plasmon_and_onset": "across c", "lowest_plasmon_eV": 8.92, "interband_onset_eV": null, "reflectance_percent": {"450 nm": 53, "550 nm": 57, "633 nm": 59, "650 nm": 60}, "permittivity_at_633_nm": {"ε1": -5.4, "ε2": 16}, "interband_ε2": {"0.5 eV": 84, "0.75 eV": 56, "1 eV": 30, "1.25 eV": 24, "1.5 eV": 26, "2 eV": 16, "3 eV": 11, "5 eV": 5.2}, "plasmonic_quality_−ε1/ε2_at_633_nm": 0.33, "colour_CIELAB": {"L*": 80, "a*": 0, "b*": 4, "C*": 4}, "sunlight_absorbed_by_an_opaque_piece_percent": 38, "daylight_through_a_10_nm_film_percent": 28, "width_of_hyperbolic_range_eV": 0.0, "absorption_of_a_small_sphere_in_water_um2_per_um3": {"400 to 700 nm": 18, "700 to 1350 nm": 5.0}, "mean_interband_ε2_from_800_to_2500_nm": 41}, "structure": {"cell": {"a": 4.15, "c": 14.43}, "sites": [["La", "3a", 0, 0, 0], ["Ni", "3a", 0, 0, 0.1973], ["Cu", "3a", 0, 0, 0.5062], ["Cu", "3a", 0, 0, 0.8034]], "relaxed_in": "r²SCAN", "starting_structure": "a calculated one from the Alexandria database"}, "ground_state": {"method": "r²SCAN", "program": "dft", "energy_above_hull_meV_per_atom": 25, "magnetic_order": "none"}, "notes_on_the_results": {"notes": ["The free electrons' plasma energy is 3.77 eV (4.2 across c and 2.6 along c). The plasmon is given for light polarised across c, where the crystal conducts best. With the transitions between bands, the lowest plasmon lies at 8.92 eV, where that polarisation's ε₁ rises through zero and ε₂, with the free electrons' part, is 1.8.", "For light polarised across c, the ε₂ of the transitions between bands is already over 1 at 0.3 eV, the lowest energy that is looked at, so no onset is given. A clear window, in which it stays under 1 just above the plasmon, is looked for only where the plasmon lies under 5 eV.", "At 633 nm, by axis, ε is −10 + 17i across c and 4.6 + 16i along c. Depending on the polarisation, it reflects 66% across c and 46% along c, a contrast of 20 points.", "The absorption of a small sphere of it in water has no strong, clear peak between 0.5 and 5 eV, but rises to 97 μm² per μm³ by 5 eV. The sphere's plasmon needs ε₁ near −3.5 and a small ε₂.", "From 1.00 eV to 3.79 eV, ε₁ is negative for one polarisation and positive for another, and that is the widest of several such stretches. But to count as hyperbolic it has to be larger in size than ε₂ in both, and no such range is 0.05 eV wide. Within that stretch it comes nearest at 1.35 eV, where ε is −11 + 27i across c and 8.3 + 20i along c."]}, "run_times": {"this_property": ["r²SCAN single point with independent-particle optics (4 atoms, 972 k-points, 73 bands, k·p interpolation between the k-points): 47 s on 4 vCPUs (AMD EPYC)."]}}